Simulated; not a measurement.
{"series": "A free film of a compound in the phase cubic (Fm-3m) with (111) faces, 5 layers of cations thick, at its crystal's own lattice, with 1 × (HF taken up) on each face of the cell", "what_changes": "the compound", "about": "These values are gathered from the members' own records, and the series may have further members that aren't given here. A pair of members is compared in the methods that have both. The methods disagree on it if two put it in opposite orders, each by more than any stated margin, and it's otherwise too close to tell if one is within that margin. Signs are counted likewise. A percentage is null where the mean size is within the margin. Agreement between methods doesn't show that they're right.", "quantities": [{"quantity": "the film's energy over the compound's usual crystal, against free HF at 0 K, in meV per cation", "methods_and_checks": ["Single points, in VASP unless another code is named, on r²SCAN+rVV10 structures that the learned potential PET-MAD searched, at 0 K with static nuclei. One-shot HSE06 is HSE06's energy and levels on r²SCAN+rVV10's orbitals, without self-consistency. It hasn't been checked against measurements. A search with twice the effort, from another seed, found a lower form, by over 0.02 J/m², in 3 of 34 films with an ending or moved ions that keep their phase. The largest gain was 0.09 J/m², or 8% of their mean surface energy. The records give the forms so found, but a film with no such start may have missed as much."], "members": [{"member": "HfO2", "note": "It has left its phase, as it was cut, and its middle fits the tetragonal (P4₂/nmc) crystal.", "r²SCAN+rVV10": 302.0, "r²SCAN": 264.7, "PBEsol": 243.5, "LDA": 250.0, "one-shot HSE06": 253.0}, {"member": "ZrO2", "note": "It has left its phase, as it was cut, and its middle fits the tetragonal (P4₂/nmc) crystal.", "r²SCAN+rVV10": 231.0, "r²SCAN": 196.0, "PBEsol": 190.4, "LDA": 196.3, "one-shot HSE06": 196.6}], "agreement": {"margin": 3.0, "all methods": {"on_each_member's_sign": {"agree": 2, "disagree": 0}, "on_each_pair's_order": {"agree": 1, "disagree": 0}}, "r²SCAN against r²SCAN+rVV10": {"on_each_member's_sign": {"agree": 2, "disagree": 0}, "on_each_pair's_order": {"agree": 1, "disagree": 0}, "mean_difference": -36.2, "mean_absolute_difference_as_percent_of_the_mean_size": 13.6, "mean_absolute_difference_in_changes_between_members_as_percent_of_their_mean_size": 3.2}, "PBEsol against r²SCAN+rVV10": {"on_each_member's_sign": {"agree": 2, "disagree": 0}, "on_each_pair's_order": {"agree": 1, "disagree": 0}, "mean_difference": -49.5, "mean_absolute_difference_as_percent_of_the_mean_size": 18.6, "mean_absolute_difference_in_changes_between_members_as_percent_of_their_mean_size": 25.2}, "LDA against r²SCAN+rVV10": {"on_each_member's_sign": {"agree": 2, "disagree": 0}, "on_each_pair's_order": {"agree": 1, "disagree": 0}, "mean_difference": -43.3, "mean_absolute_difference_as_percent_of_the_mean_size": 16.3, "mean_absolute_difference_in_changes_between_members_as_percent_of_their_mean_size": 24.4}, "one-shot HSE06 against r²SCAN+rVV10": {"on_each_member's_sign": {"agree": 2, "disagree": 0}, "on_each_pair's_order": {"agree": 1, "disagree": 0}, "mean_difference": -41.7, "mean_absolute_difference_as_percent_of_the_mean_size": 15.6, "mean_absolute_difference_in_changes_between_members_as_percent_of_their_mean_size": 20.6}}}, {"quantity": "the film's gap, in eV", "methods_and_checks": ["Single points, in VASP unless another code is named, on r²SCAN+rVV10 structures that the learned potential PET-MAD searched, at 0 K with static nuclei. One-shot HSE06 is HSE06's energy and levels on r²SCAN+rVV10's orbitals, without self-consistency. The crystals' ionisation energies in HSE06, one-shot or self-consistent, against 9 from photoemission on oxides and GaN: 7% off on average (our mark is 10%), and 3 are too large in size; the changes between them are 71% off (mark 50%), and 24 of 27 go the right way. This missed our marks. A search with twice the effort, from another seed, found a lower form, by over 0.02 J/m², in 3 of 34 films with an ending or moved ions that keep their phase. The largest gain was 0.09 J/m², or 8% of their mean surface energy. The records give the forms so found, but a film with no such start may have missed as much. With hydrogen on the faces, the levels depend on which of several nearly tied arrangements is lowest. In 33 of our first 94 watered films with several forms, those within 0.1 eV of each other differed by over 0.5 eV in the vacuum's step, and by up to 1.9 eV, or 30% of an ionisation energy. One-shot gaps are wider than self-consistent ones by 10% in TiO2, 32% in CeO2, and within 5% of them in our other compounds that had both."], "members": [{"member": "HfO2", "note": "It has left its phase, as it was cut, and its middle fits the tetragonal (P4₂/nmc) crystal.", "r²SCAN+rVV10": 4.91, "one-shot HSE06": 6.12}, {"member": "ZrO2", "note": "It has left its phase, as it was cut, and its middle fits the tetragonal (P4₂/nmc) crystal.", "r²SCAN+rVV10": 4.58, "one-shot HSE06": 5.81}], "agreement": {"margin": 0.05, "one-shot HSE06 against r²SCAN+rVV10": {"on_each_member's_sign": {"agree": 2, "disagree": 0}, "on_each_pair's_order": {"agree": 1, "disagree": 0}, "mean_difference": 1.22, "mean_absolute_difference_as_percent_of_the_mean_size": 25.7, "mean_absolute_difference_in_changes_between_members_as_percent_of_their_mean_size": 6.1}}}, {"quantity": "the energy of the change from the bare film, against free HF at 0 K, in eV for each (HF taken up)", "methods_and_checks": ["Single points, in VASP unless another code is named, on r²SCAN+rVV10 structures that the learned potential PET-MAD searched, at 0 K with static nuclei. One-shot HSE06 is HSE06's energy and levels on r²SCAN+rVV10's orbitals, without self-consistency. It hasn't been checked against measurements. A search with twice the effort, from another seed, found a lower form, by over 0.02 J/m², in 3 of 34 films with an ending or moved ions that keep their phase. The largest gain was 0.09 J/m², or 8% of their mean surface energy. The records give the forms so found, but a film with no such start may have missed as much."], "members": [{"member": "HfO2", "note": "It has left its phase, as it was cut, and its middle fits the tetragonal (P4₂/nmc) crystal.", "r²SCAN+rVV10": -2.705, "r²SCAN": -2.675, "PBEsol": -2.46, "LDA": -2.729, "one-shot HSE06": -2.544}, {"member": "ZrO2", "note": "It has left its phase, as it was cut, and its middle fits the tetragonal (P4₂/nmc) crystal.", "r²SCAN+rVV10": -2.622, "r²SCAN": -2.61, "PBEsol": -2.377, "LDA": -2.51, "one-shot HSE06": -2.474}], "agreement": {"margin": 0.03, "all methods": {"on_each_member's_sign": {"agree": 2, "disagree": 0}, "on_each_pair's_order": {"agree": 1, "disagree": 0}}, "r²SCAN against r²SCAN+rVV10": {"on_each_member's_sign": {"agree": 2, "disagree": 0}, "on_each_pair's_order": {"agree": 1, "disagree": 0}, "mean_difference": 0.021, "mean_absolute_difference_as_percent_of_the_mean_size": 0.8, "mean_absolute_difference_in_changes_between_members_as_percent_of_their_mean_size": 21.7}, "PBEsol against r²SCAN+rVV10": {"on_each_member's_sign": {"agree": 2, "disagree": 0}, "on_each_pair's_order": {"agree": 1, "disagree": 0}, "mean_difference": 0.245, "mean_absolute_difference_as_percent_of_the_mean_size": 9.2, "mean_absolute_difference_in_changes_between_members_as_percent_of_their_mean_size": 0.0}, "LDA against r²SCAN+rVV10": {"on_each_member's_sign": {"agree": 2, "disagree": 0}, "on_each_pair's_order": {"agree": 1, "disagree": 0}, "mean_difference": 0.044, "mean_absolute_difference_as_percent_of_the_mean_size": 2.6, "mean_absolute_difference_in_changes_between_members_as_percent_of_their_mean_size": 163.9}, "one-shot HSE06 against r²SCAN+rVV10": {"on_each_member's_sign": {"agree": 2, "disagree": 0}, "on_each_pair's_order": {"agree": 1, "disagree": 0}, "mean_difference": 0.154, "mean_absolute_difference_as_percent_of_the_mean_size": 5.8, "mean_absolute_difference_in_changes_between_members_as_percent_of_their_mean_size": 15.7}}}]}